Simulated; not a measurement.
{"formula": "Tl2YGaBr6", "space_group": "R3", "property": "orbital make-up of the electronic states", "method": {"name": "r²SCAN+rVV10, with Löwdin's projections of the states", "program": "our DFT code", "known_error": "In our tests on 61 crystals, our DFT code and VASP agreed within 0.05 eV on a centre and 1 point on a share nine times in ten, but another choice of orbitals often changes a share by 10 to 60% of itself, and typically moves a centre by 0.1 eV, or by 0.3 for an early metal's d and 0.7 for a metal's p."}, "notes": ["Our DFT code projects the states on free atoms' orbitals, made orthogonal by Löwdin's method, and our own script averages over energy, so counts and shares are approximate.", "A shell's centre is the mean energy of the middle 80% of its filled states, over all its element's atoms, and its marks are the means around their 10% and 90% points. Its count includes its share of the bonds, so a formally empty shell has one too.", "Energies are from the valence-band top, and states are counted down to −17 eV. A shell may have gaps between its marks, so its centre is a mean and needn't be a level. Weight in a distant band can pull a mark far out, and the centre too.", "The shares of the highest filled and the lowest empty state are means over any states that are degenerate with them. Those within 0.3 eV can differ, since a flatter band nearby can outweigh that state.", "The rest of the states lies in shells that aren't named, such as most elements' outer s, or in no orbital, as between the atoms. Most metals' empty p shells aren't projected on, so their neighbours' counts and shares take in part of that weight.", "The d shell of Y is wide enough to take in part of the neighbours' states, so its weight in the filled states can be too high.", "These states are calculated without spin–orbit coupling, which would split Br 4p and Tl 6p.", "The remaining notes are on the crystal's structure and ground state.", "The gap of a halide in r²SCAN+rVV10 is typically 25 to 35% too narrow, by our tests.", "With spin–orbit coupling a gap in r²SCAN+rVV10 is usually too narrow, so it needn't be nearer the real one than the gap without."], "structure": {"cell": {"a": 8.066, "c": 18.362}, "sites": [["Tl", "3a", 0, 0, 0], ["Tl", "3a", 0, 0, 0.4822], ["Y", "3a", 0, 0, 0.7153], ["Ga", "3a", 0, 0, 0.2233], ["Br", "9b", 0.0139, 0.4136, 0.4622], ["Br", "9b", 0.0798, 0.7066, 0.2897]], "relaxed_in": "r²SCAN+rVV10", "starting_structure": "a calculated one from the Alexandria database"}, "values": {"filled_shells": {"Tl 6s": {"electrons_per_atom": 2.0, "centre_eV": -3.98, "lower_mark_eV": -5.0, "upper_mark_eV": -1.1}, "Tl 6p": {"electrons_per_atom": 0.7, "centre_eV": null, "lower_mark_eV": null, "upper_mark_eV": -1.7}, "Y 4d": {"electrons_per_atom": 1.7, "centre_eV": null, "lower_mark_eV": null, "upper_mark_eV": -1.4}, "Ga 4s": {"electrons_per_atom": 1.9, "centre_eV": -2.85, "lower_mark_eV": -5.1, "upper_mark_eV": -0.2}, "Ga 4p": {"electrons_per_atom": 0.9, "centre_eV": null, "lower_mark_eV": null, "upper_mark_eV": -1.9}, "Br 4p": {"electrons_per_atom": 5.4, "centre_eV": -2.2, "lower_mark_eV": -3.7, "upper_mark_eV": -1.1}}, "shares_within_0.3_eV_of_the_valence_band_top_percent": {"Br 4p": 55, "Ga 4s": 38, "Y 4d": 3, "Tl 6s": 1, "Tl 6p": 1, "the rest": 3}, "shares_within_0.3_eV_of_the_conduction_band_bottom_percent": {"Tl 6p": 36, "Y 4d": 25, "Ga 4p": 23, "Br 4p": 6, "Tl 6s": 1, "the rest": 9}, "shares_of_the_highest_filled_state_percent": {"Br 4p": 57, "Ga 4s": 38, "Tl 6s": 3, "the rest": 2}, "shares_of_the_lowest_empty_state_percent": {"Tl 6p": 41, "Ga 4p": 22, "Y 4d": 19, "Br 4p": 8, "Tl 6s": 2, "the rest": 8}}, "ground_state": {"method": "r²SCAN+rVV10", "program": "our DFT code", "energy_above_hull_meV_per_atom": 82, "magnetic_order": "none"}, "notes_on_the_results": {"notes": ["Part of Tl 6p lies far down, among the s bands, which pull its lower mark down to −14.4 eV, and can pull its centre too, which comes out at −4.26 eV, so neither is given as a value.", "Part of Y 4d lies far down, among the s bands, which pull its lower mark down to −13.5 eV, and can pull its centre too, which comes out at −3.70 eV, so neither is given as a value.", "Part of Ga 4p lies far down, among the s bands, which pull its lower mark down to −14.4 eV, and can pull its centre too, which comes out at −4.84 eV, so neither is given as a value."]}, "run_times": {"this_property": ["Our DFT code, r²SCAN+rVV10 single point with density of states (10 atoms, 4×4×4 k-mesh, 9×9×9 k-mesh for the density of states): 44 s on 16 vCPUs (Intel Xeon)."]}}